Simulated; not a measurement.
{"formula": "CaAgScF6", "space_group": "P4_2nm", "property": "band gap", "method": {"name": "HSE06, without phonons or spin–orbit coupling, but for the values that name the coupling", "program": "dft", "known_error": "In our tests on ten ionic halides to which it gave 4 to 6 eV, HSE06 was 1.1 to 2.6 eV narrower than the measured band gap."}, "values": {"band_gap_eV": 5.14, "gap_type": "indirect", "valence_top_at": "R", "conduction_bottom_at": "Γ", "least_direct_gap_eV": 5.34, "least_direct_gap_at": "Γ", "band_gap_with_spin_orbit_eV": 5.07}, "structure": {"cell": {"a": 5.17, "c": 10.36}, "sites": [["Ag", "2a", 0, 0, 0], ["Ca", "2a", 0, 0, 0.3291], ["Sc", "2a", 0, 0, 0.6652], ["F", "4c", 0.1759, 0.1759, 0.5127], ["F", "4c", 0.196, 0.196, 0.8029], ["F", "4c", 0.2245, 0.2245, 0.1786]], "relaxed_in": "r²SCAN", "starting_structure": "a calculated one from the Alexandria database"}, "ground_state": {"method": "r²SCAN", "program": "dft", "energy_above_hull_meV_per_atom": 41, "band_gap_eV": 3.61, "magnetic_order": "none"}, "notes_on_the_results": {"notes": ["The gap with spin–orbit coupling is HSE06's, less the 0.07 eV that the coupling takes from the gap in r²SCAN on this structure."]}, "run_times": {"this_property": ["HSE06 single point with band energies (18 atoms, 18 k-points, bands at 4 k-points): 18 s on 16 vCPUs (AMD EPYC).", "r²SCAN+SOC single point with band energies (18 atoms, 75 k-points, with a search for the band edges over many further k-points): 60 s on 16 vCPUs (AMD EPYC).", "Together these used 21 vCPU-minutes.", "Of these, the runs added for a study of the band edges with spin–orbit coupling (methods run: r²SCAN+SOC) used 16 vCPU-minutes.", "A calculation may also rest on runs that weren't added for it."]}}